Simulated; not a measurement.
{"formula": "GaAl3P4", "space_group": "P-43m", "property": "core-level shift in X-ray photoemission", "of": {"line": "P 2p", "reference": "CoP, in space group 62"}, "method": {"name": "r²SCAN without spin–orbit coupling, with a core electron taken out of one atom in a supercell of 32 atoms, and the valence electrons relaxed (ΔSCF). Our own script subtracts the reference crystal's result", "program": "VASP 6.6.1, with our DFT code and pydefect 0.10.1 for a charged supercell's images", "known_error": "In our tests on 31 lines of mostly covalent crystals with a gap and no oxygen or halogen, it missed the measured shifts by 0.3 eV on average, usually too high, and by about 0.9 in diamond, AlN and ZnS, while in ionic oxides most shifts were about 1 eV too high."}, "notes": ["The hole leaves the supercell charged. The screening part includes a correction of +0.31 eV for its periodic images, with the electrons' permittivity of 7.8 that our DFT code gives in r²SCAN.", "Counted from the valence band's top, as the known error's measurements of such crystals are too, a shift tells as much of that top as of the atom's charge. Counted from the Fermi level, as most spectra are, the line would lie higher by up to that top's real distance from the conduction band. The top is r²SCAN's, whose error differs between kinds of state, so a small shift between two crystals with unlike tops may be the functional's.", "A positive shift is a higher binding energy than the reference's. The initial-state part is from the level's depth in the ground state, and the screening part is positive where the hole is screened less well than in the reference. Satellites, vibrations and surfaces are left out.", "The level's depth is from the crystal's own cell, and the screening part from two runs of the supercell with the same settings, with the hole and without. There the hole's atom is a species of its own, and the others may have softer PAW files.", "The reference was calculated at its measured structure.", "The remaining notes are on the crystal's structure and ground state.", "The gap in r²SCAN is typically 20 to 30% too narrow, by our tests."], "structure": {"cell": {"a": 5.474}, "sites": [["Ga", "1a", 0, 0, 0], ["Al", "3c", 0, 0.5, 0.5], ["P", "4e", 0.2502, 0.2502, 0.2502]], "relaxed_in": "r²SCAN", "starting_structure": "an ordered model of a disordered alloy, made by putting other elements into a structure from the Materials Project or the Crystallography Open Database and relaxing it with the learned potential PET-OMat"}, "values": {"binding_energy_from_the_valence_band_top_eV": 127.36, "binding_energy_shift_eV": -2.14, "initial_state_part_eV": -2.85, "screening_part_eV": 0.71, "counted_from": "the valence band's top", "reference_counted_from": "the Fermi level"}, "ground_state": {"method": "r²SCAN", "program": "our DFT code", "energy_above_hull_meV_per_atom": 3, "magnetic_order": "none"}, "run_times": {"this_property": ["Our DFT code, r²SCAN DFPT permittivity and Born charges with their ground state (8 atoms, 108 k-points, further k-points of its own for the field's response): 18 s on 4 vCPUs (AMD EPYC).", "pydefect, image-charge correction: 2 s on 4 vCPUs (AMD EPYC).", "Its runs, timed or not, include those on its reference."]}}